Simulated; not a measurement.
{"formula": "SrCu2GeSe4", "space_group": "Ama2", "property": "Seebeck coefficient against doping and temperature", "of": {"carriers": "holes"}, "method": {"name": "Boltzmann equation at a constant relaxation time, on HSE06's bands with spin–orbit coupling, as our own script fitted them to its levels and r²SCAN's", "program": "The DFT code and BoltzTraP2 26.3.1", "known_error": "In our tests on 16 doped crystals with gaps under 1 eV in r²SCAN, it missed 66 measured coefficients by 20 μV/K in the median, and nine in ten by under 70."}, "notes": ["BoltzTraP2 interpolated the bands from 267 k-points that symmetry leaves distinct, and misses further points near the edges by about 2 meV.", "Each mass is that of one parabolic band with as many holes and the same conductivity or Seebeck coefficient.", "The values without an axis are for grains of all orientations side by side.", "While one sign of carrier conducts, the coefficient depends on how the relaxation time changes with energy, and not on its length. The second set of values has scattering in proportion to the density of states, which in doped crystals missed measurements by more, nearly always falling short, and sometimes had the wrong sign.", "The highest power factor is sought among the dopings of 10¹⁷ to 10²¹ per cm³ that give the coefficient the carriers' own sign, and leave the Fermi level within 0.5 eV of the gap.", "Doping only moves the Fermi level in the static crystal's bands, which is crude at 10²¹ per cm³. Phonon drag and polarons are left out, and whether the crystal can be so doped or so heated isn't calculated.", "The remaining notes are on the crystal's structure and ground state.", "r²SCAN puts Cu's and Ag's filled d levels too high, so such a compound's gap is typically 0.6 to 1.1 eV too narrow, and can close."], "caution": "Some of these results are doubtful; see the notes after them.", "values": {"net_doping_per_cm3": [1e+18, 1e+19, 1e+20, 1e+21], "seebeck_coefficient_microvolt_per_K": {"300 K": [551, 354, 172, 57], "600 K": [655, 457, 265, 111], "900 K": [718, 520, 324, 149]}, "seebeck_coefficient_with_scattering_by_density_of_states_microvolt_per_K": {"300 K": [493, 297, 118, 0], "600 K": [580, 382, 189, 35], "900 K": [638, 440, 244, 73]}, "seebeck_coefficient_by_axis_microvolt_per_K": {"a": {"300 K": [542, 345, 163, 51], "600 K": [643, 446, 254, 97], "900 K": [703, 505, 309, 133]}, "b": {"300 K": [568, 372, 188, 28], "600 K": [650, 452, 257, 99], "900 K": [715, 517, 322, 155]}, "c": {"300 K": [593, 396, 209, 88], "600 K": [710, 512, 318, 152], "900 K": [768, 569, 372, 185]}}, "conductivity_over_relaxation_time_1e18_per_ohm_m_s": {"300 K": [0.032, 0.32, 3.1, 23], "600 K": [0.027, 0.27, 2.6, 20], "900 K": [0.022, 0.22, 2.1, 18]}, "conductivity_over_relaxation_time_by_axis_1e18_per_ohm_m_s": {"a": {"300 K": [0.073, 0.72, 6.8, 46], "600 K": [0.057, 0.57, 5.5, 39], "900 K": [0.044, 0.43, 4.2, 33]}, "b": {"300 K": [0.011, 0.11, 1.2, 7.4], "600 K": [0.01, 0.1, 1.0, 6.9], "900 K": [0.0082, 0.081, 0.79, 6.3]}, "c": {"300 K": [0.01, 0.11, 1.2, 15], "600 K": [0.013, 0.13, 1.4, 15], "900 K": [0.014, 0.14, 1.4, 14]}}, "undoped_seebeck_coefficient_microvolt_per_K": {"900 K": -302}, "undoped_seebeck_coefficient_with_scattering_by_density_of_states_microvolt_per_K": {"900 K": -641}, "undoped_seebeck_coefficient_by_axis_microvolt_per_K": {"a": {"900 K": -98}, "b": {"900 K": -438}, "c": {"900 K": -574}}, "undoped_conductivity_over_relaxation_time_1e18_per_ohm_m_s": {"900 K": 0.00025}, "undoped_conductivity_over_relaxation_time_by_axis_1e18_per_ohm_m_s": {"a": {"900 K": 0.0004}, "b": {"900 K": 0.00011}, "c": {"900 K": 0.00024}}, "undoped_carriers_of_each_sign_per_cm3": {"900 K": 4000000000000000.0}, "fermi_level_below_the_valence_band_top_eV": {"300 K": [-0.1, -0.04, 0.04, 0.18], "600 K": [-0.26, -0.14, -0.02, 0.16], "900 K": [-0.46, -0.28, -0.1, 0.12]}, "conductivity_mass_in_electron_masses": {"300 K": [0.89, 0.89, 0.91, 1.2], "600 K": [1.0, 1.0, 1.1, 1.4], "900 K": [1.3, 1.3, 1.3, 1.6]}, "seebeck_mass_in_electron_masses": {"300 K": [1.6, 1.6, 1.6, 1.9], "600 K": [1.7, 1.8, 1.8, 2.0], "900 K": [1.9, 1.9, 1.9, 2.0]}, "highest_power_factor_over_relaxation_time_1e10_W_per_m_K2_s": {"300 K": 9.8, "600 K": 26, "900 K": 39}, "doping_at_that_power_factor_per_cm3": {"300 K": 2e+20, "600 K": 6e+20, "900 K": 8e+20}, "seebeck_coefficient_at_that_power_factor_microvolt_per_K": {"300 K": 121, "600 K": 142, "900 K": 162}, "gap_of_these_bands_eV": 1.7}, "structure": {"cell": {"a": 10.763, "b": 10.816, "c": 6.57}, "sites": [["Sr", "4a", 0, 0, 0], ["Cu", "8c", 0.1301, 0.2189, 0.4054], ["Ge", "4b", 0.25, 0.3536, 0.903], ["Se", "4b", 0.25, 0.0522, 0.2451], ["Se", "4b", 0.25, 0.3934, 0.2587], ["Se", "8c", 0.0765, 0.2471, 0.7589]], "relaxed_in": "r²SCAN", "starting_structure": "a calculated one from the Materials Project"}, "ground_state": {"method": "r²SCAN", "program": "dft", "energy_above_hull_meV_per_atom": 12, "magnetic_order": "none"}, "notes_on_the_results": {"notes": ["The bands are r²SCAN's, corrected by a fit to HSE06's own levels at 49 k-points. Near the edges the fit misses a point that is left out of it by about 15 meV, on average.", "The bands have a gap of 1.70 eV, against a gap of 0.92 eV in r²SCAN with spin–orbit coupling.", "Within 0.3 eV of their top, the valence bands have maxima at the zone-boundary point k = (0, 1, 0) (one valley), at Γ (one valley, 0.06 eV lower), at Γ (one valley, 0.16 eV lower) and at Γ (one valley, 0.22 eV lower). Here k is in the reciprocal axes of the conventional cell. Near the valence band's top the fit misses one of HSE06's own levels by 32 meV, so a valley there may be only the fit's, and the holes' masses and coefficients may be well off. Valleys with a barrier of under 15 meV between them count as one.", "The undoped values hang on the gap, and the coefficient above all on the assumption that electrons and holes have the same relaxation time. At 900 K they hold only for a perfect crystal, since a real one's defects can outnumber so few carriers. At 900 K the coefficient can be tens of μV/K off, since the sums count no state over 18 kT from the Fermi level. At 300 and 600 K the gap is too wide for the sums to give them."]}, "run_times": {"this_property": ["r²SCAN+SOC single point with band energies, 9 runs (16 atoms, 48 k-points): from 39 s (bands at 9 k-points) to 2.1 min (bands at 13 k-points) on 16 vCPUs, summing to 12 min.", "Gaussian-process model of a hybrid's correction to the bands, 4 runs: 2 to 3 s each on 4 vCPUs (AMD EPYC), summing to 10 s.", "HSE06+SOC single point with band energies, 7 runs (16 atoms, 16 k-points, bands at 6 k-points, light settings): 1.9 to 3.2 min each on 32 vCPUs (AMD EPYC), summing to 17 min.", "BoltzTraP2, band interpolation and Boltzmann transport (16 atoms, 16 bands, 267 irreducible k-points): 13 s on 4 vCPUs (AMD EPYC).", "BoltzTraP2, band interpolation and search for valleys (16 atoms, 16 bands, 267 irreducible k-points): 9 s on 4 vCPUs (AMD EPYC).", "Together these used 12 vCPU-hours."]}}